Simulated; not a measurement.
{"formula": "NdIr2", "space_group": "Fd-3m", "property": "relaxed structure and ground state", "method": {"name": "r²SCAN", "program": "our DFT code", "spin_orbit_shift_from": {"band gap": "r²SCAN+SOC in VASP", "formation energy": "r²SCAN+SOC in VASP"}, "in_general": "The crystal is relaxed with density functional theory in our DFT code, a plane-wave PAW code, using r²SCAN, a meta-GGA functional, with spin. DFT starts from a learned potential's guess (PET-MAD or PET-OMat) where that lies near the starting structure, and from the starting structure too where the guess goes far. A few collinear magnetic orders are tried wherever a moment survives, and the relaxation keeps the starting symmetry unless such an order lowers it. All this is at 0 K, for perfectly ordered crystals, without zero-point energy, spin–orbit coupling, a Hubbard U or long-range dispersion forces.", "caveats": ["Holding 4f in the core leaves false steps in formation energy. Beyond La's own error against measurement, our sesquioxides in plain r²SCAN are bound too weakly by 0.4 eV for each Pr, 0.25 for Nd and 0.1 for Sm, and too strongly by up to 0.1 for Tb to Er and 0.2 for Tm.", "The steps are smaller in alloys. The energy above competing phases mostly cancels these steps. A frozen 4f shell overstates the lanthanides' contraction. In our r²SCAN tests against measured cells, insulators' volumes were typically 2% too large with Pr or Nd and 1 to 2% too small with Dy to Tm, against 0.5% too large with Y, La or Lu.", "Our PAW files hold the 4f electrons of Nd in the core, as those of a trivalent ion, so its 4f moments and levels are left out unless a method treats that shell by name."]}, "notes": ["Nd is calculated as trivalent, with its 4f electrons held in the core, so their moment and levels are left out. Its PAW file is pslibrary's, regenerated by Quantum ESPRESSO 7.5's atomic code with an added f projector that was set by agreement with VASP.", "Holding 4f in the core leaves false steps in formation energy. Beyond La's own error against measurement, our sesquioxides in plain r²SCAN are bound too weakly by 0.4 eV for each Pr, 0.25 for Nd and 0.1 for Sm, and too strongly by up to 0.1 for Tb to Er and 0.2 for Tm. Gd's and Lu's, with 4f in the valence, are 0.15 and 0.2 too weak on that scale. The steps are smaller in alloys. The energy above competing phases mostly cancels these steps. A frozen 4f shell overstates the lanthanides' contraction. In our r²SCAN tests against measured cells, insulators' volumes were typically 2% too large with Pr or Nd and 1 to 2% too small with Dy to Tm, against 0.5% too large with Y, La or Lu."], "structure": {"origin_choice": 2, "cell": {"a": 7.648}, "sites": [["Nd", "8a", 0.125, 0.125, 0.125], ["Ir", "16d", 0.5, 0.5, 0.5]], "relaxed_in": "r²SCAN", "starting_structure": "a measured one from the Crystallography Open Database", "before_relaxation": {"space_group": "Fd-3m", "origin_choice": 2, "cell": {"a": 7.605}, "sites": [["Nd", "8a", 0.125, 0.125, 0.125], ["Ir", "16d", 0.5, 0.5, 0.5]]}}, "values": {"volume_Å3_per_atom": 18.64, "density_g_per_cm3": 15.7, "formation_energy_eV_per_atom": -0.775, "band_gap_eV": 0.0, "formation_energy_with_spin_orbit_eV_per_atom": -0.795, "band_gap_with_spin_orbit_eV": 0.0, "magnetic_order_without_4f_moments": "none"}, "measured": ["Measured at an unlisted temperature: a = 7.605 Å (Lawrence et al., Physical Review B 29, 568, 1984; COD 1538594). The relaxed volume is 1.7% larger."], "notes_on_the_results": {"notes": ["Relaxed NdIr₂: space group Fd-3m, 6 atoms in the primitive cell, 18.64 Å³ per atom, 15.70 g/cm³", "Neighbours: Nd has 12 Ir at 3.17 Å and 4 Nd at 3.31 Å. Ir has 6 Ir at 2.70 Å and 6 Nd at 3.17 Å [icosahedron].", "Formation energy: −0.775 eV per atom, from double hcp Nd (space group P6_3/mmc) and fcc Ir (space group Fm-3m).", "Magnetism: no moments. No lower state came from starting with parallel spins. Nd's 4f moment is left out, since its 4f electrons are held in the core.", "Band gap (r²SCAN): none, so it is a metal. The density of states at the Fermi level, averaged over about 0.1 eV, is 0.40 per eV per atom.", "In VASP's r²SCAN it is a metal with spin–orbit coupling and without it. The coupling raises the density of states at the Fermi level by 0.14 per eV per atom, which would take the value in our DFT code's r²SCAN to 0.54.", "In VASP's r²SCAN the coupling lowers the formation energy by 0.020 eV per atom, which would take the value in our DFT code's r²SCAN to −0.795."]}, "run_times": {"this_calculation": ["Our DFT code, r²SCAN single point, 5 runs (6 atoms): from 4 s to 5 s (both of those: 7×7×7 k-mesh, spin-polarised, light settings) on 4 vCPUs (AMD EPYC), summing to 23 s.", "Our DFT code, r²SCAN relaxation (6 atoms, 7×7×7 k-mesh, 4 steps): 5 s on 4 vCPUs (AMD EPYC).", "Our DFT code, r²SCAN single point with band energies (6 atoms, 432 k-points, bands at 72 k-points): 6 s on 4 vCPUs (AMD EPYC)."]}}